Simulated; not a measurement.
{"formula": "Pd4Cu3As", "space_group": "I4/mmm", "property": "relaxed structure and formation energy", "method": {"name": "r²SCAN", "program": "dft", "known_error": "On alloys and other crystals with few anions or none in our tests, it missed measured formation enthalpies by 0.05 eV per atom and volumes by 1.5% on average. Its competing phases and elements may have used any of our builds. Put on one zero, their energies agreed within 0.13 meV per atom in nine of ten, but about one magnetic run in fifty ended in another state."}, "notes": ["A learned potential took the relaxation's first steps, and DFT finished it. No distortion of lower symmetry was looked for, except any that an order of spins or orbitals brings, so the crystal may be unstable against one.", "The hull is built from a list of measured and predicted phases of these elements, in the same method. Most of those were relaxed by a learned potential and then loosely by DFT, which in a few left the potential's cell as it was.", "In our tests the cohesive energies of 22 transition metals missed by 0.4 eV per atom on average, and a compound carries its elements' errors in proportion.", "The states at the Fermi level are averaged over about 0.1 eV.", "A label such as Cu1 counts that element's sites, in the structure's order.", "The formation energy is relative to fcc Pd (ferromagnetic in r²SCAN, unlike the real metal; the moments lower that metal by about 10 meV per Pd atom), fcc Cu and black As (not its usual form).", "Our list of phases has no other structure of this formula, so none was compared."], "caution": "Some of these results are doubtful; see the notes after them.", "structure": {"cell": {"a": 4.389, "c": 11.351}, "sites": [["Pd", "8g", 0, 0.5, 0.1238], ["Cu", "2a", 0, 0, 0], ["Cu", "4e", 0, 0, 0.246], ["As", "2b", 0, 0, 0.5]], "relaxed_in": "r²SCAN", "before_relaxation": {"source": "a calculated one from the Alexandria database", "space_group": "I4/mmm", "cell": {"a": 4.439, "c": 11.503}, "sites": [["Pd", "8g", 0, 0.5, 0.1239], ["Cu", "2a", 0, 0, 0], ["Cu", "4e", 0, 0, 0.2457], ["As", "2b", 0, 0, 0.5]]}}, "values": {"formation_energy_eV_per_atom": -0.194, "energy_above_hull_meV_per_atom": 41, "cohesive_energy_eV_per_atom": 4.06, "band_gap_eV": 0.0, "states_at_fermi_level_per_eV_per_atom": 0.35, "unenhanced_sommerfeld_coefficient_mJ_per_K2_per_mol_of_atoms": 0.82, "density_g_per_cm3": 10.5, "volume_Å3_per_atom": 13.66, "magnetic_order": "none", "dimensions_of_bonding": 3, "is_polar": false, "nearest_neighbours_Å": {"Pd–Cu": 2.6, "Pd–As": 2.61}, "neighbours": {"Pd": "6 Cu (2 at 2.60, 2 at 2.61 and 2 at 2.65 Å), 2 As at 2.61 Å and 2 Pd at 2.81 and 2.87 Å", "Cu1": "8 Pd at 2.61 Å and 2 Cu at 2.79 Å", "Cu2": "8 Pd (4 at 2.60 and 4 at 2.65 Å), 1 Cu at 2.79 Å and 1 As at 2.88 Å", "As": "8 Pd at 2.61 Å and 2 Cu at 2.88 Å"}, "lowest_mixture_of_other_formulas": [{"formula": "Pd3As", "space_group": "I-4", "share_of_atoms": 0.5, "formation_energy_eV_per_atom": -0.368, "structure_is_from": "the Materials Project"}, {"formula": "PdCu3", "space_group": "P4/mmm", "share_of_atoms": 0.5, "formation_energy_eV_per_atom": -0.102, "structure_is_from": "the Materials Project"}], "energy_above_that_mixture_meV_per_atom": 41}, "notes_on_the_results": {"notes": ["In a separate calculation of its elastic constants at 0 K, a strain lowered the structure's energy, so it came out mechanically unstable. These values are for it undistorted.", "No lower state came from starting with parallel spins."]}, "run_times": {"relaxation_and_ground_state": ["The learned potential PET-MAD, first guess at the structure, which DFT may not use (8 atoms): 15 s on 4 vCPUs (AMD EPYC).", "r²SCAN single point, 5 runs (8 atoms): from 8 s (288 k-points, light settings) to 20 s (864 k-points) on 4 vCPUs (AMD EPYC), summing to 63 s.", "r²SCAN relaxation (8 atoms, 400 k-points, 6 steps): 26 s on 4 vCPUs (AMD EPYC).", "r²SCAN relaxation (8 atoms, 864 k-points, 4 steps): 13 s on 16 vCPUs (AMD EPYC).", "r²SCAN single point with band energies (8 atoms, 400 k-points, bands at 184 k-points): 23 s on 4 vCPUs (AMD EPYC).", "Together these used 12 vCPU-minutes."]}}